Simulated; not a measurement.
{"formula": "Ba2SbAs2", "space_group": "P4/mbm", "property": "relaxed structure and formation energy", "method": {"name": "r²SCAN+rVV10", "program": "dft"}, "notes": ["A learned potential took the relaxation's first steps, and DFT finished it. No distortion of lower symmetry was looked for, except any that an order of spins or orbitals brings, so the crystal may be unstable against one.", "The values with spin–orbit coupling rest on a further run, with no atom moved. All the others leave it out.", "The hull is built from a list of measured and predicted phases of these elements, in the same method. Most of those were relaxed by a learned potential and then loosely by DFT, which in a few left the potential's cell as it was.", "The states at the Fermi level are averaged over about 0.1 eV.", "The formation energy is relative to bcc Ba, rhombohedral Sb and grey As.", "Our list of phases has no other structure of this formula, so none was compared."], "values": {"formation_energy_eV_per_atom": -1.033, "energy_above_hull_meV_per_atom": 87, "cohesive_energy_eV_per_atom": 3.71, "band_gap_eV": 0.0, "states_at_fermi_level_per_eV_per_atom": 0.56, "unenhanced_sommerfeld_coefficient_mJ_per_K2_per_mol_of_atoms": 1.31, "density_g_per_cm3": 5.9, "volume_Å3_per_atom": 30.73, "magnetic_order": "none", "formation_energy_with_spin_orbit_eV_per_atom": -1.036, "band_gap_with_spin_orbit_eV": 0.0, "states_at_fermi_level_with_spin_orbit_per_eV_per_atom": 0.59, "dimensions_of_bonding": 3, "is_polar": false, "nearest_neighbours_Å": {"As–As": 2.5, "Sb–As": 3.24, "Ba–As": 3.34}, "neighbours": {"Ba": "6 As (2 at 3.34 and 4 at 3.41 Å) and 4 Sb at 3.78 Å", "Sb": "4 As at 3.24 Å and 8 Ba at 3.78 Å", "As": "1 As at 2.50 Å, 2 Sb at 3.24 Å and 6 Ba (2 at 3.34 and 4 at 3.41 Å)"}, "lowest_mixture_of_other_formulas": [{"formula": "Ba3As4", "space_group": "Fdd2", "share_of_atoms": 0.56, "formation_energy_eV_per_atom": -1.213, "structure_is_by_analogy": true}, {"formula": "BaSbAs", "space_group": "P2_1/m", "share_of_atoms": 0.24, "formation_energy_eV_per_atom": -0.958, "structure_is_from": "Alexandria"}, {"formula": "Ba2Sb3", "space_group": "P2_1/c", "share_of_atoms": 0.2, "formation_energy_eV_per_atom": -1.057, "structure_is_from": "the Materials Project"}], "energy_above_that_mixture_meV_per_atom": 87}, "structure": {"cell": {"a": 8.007, "c": 4.793}, "sites": [["Ba", "4g", 0.1837, 0.6837, 0], ["Sb", "2b", 0, 0, 0.5], ["As", "4h", 0.3897, 0.8897, 0.5]], "relaxed_in": "r²SCAN+rVV10", "before_relaxation": {"source": "a calculated one from the Alexandria database", "space_group": "P4/mbm", "cell": {"a": 8.161, "c": 4.806}, "sites": [["Ba", "4g", 0.1835, 0.6835, 0], ["Sb", "2b", 0, 0, 0.5], ["As", "4h", 0.3902, 0.8902, 0.5]]}}, "notes_on_the_results": {"notes": ["Through its 6 As, Ba shares faces with 3 Ba, edges with 6 Ba and 4 Sb, and corners with 8 Ba (Ba–As–Ba 139°) and 4 Sb. Through its 4 As, Sb shares edges with 8 Ba, and corners with 8 Ba and 4 Sb (Sb–As–Sb 122°).", "No lower state came from starting with parallel or opposed spins. The first, coarse run had moments, which died in the relaxation."], "on_the_method": {"known_error": "On compounds with a large volume per atom in our tests, it missed measured formation enthalpies by 0.06 eV per atom and volumes by 1.7% on average. Its competing phases and elements may have used any of our builds. Put on one zero, their energies agreed within 0.13 meV per atom in nine of ten, but about one magnetic run in fifty ended in another state."}}, "run_times": {"relaxation_and_ground_state": ["The learned potential PET-MAD, first guess at the structure, which DFT may not use (10 atoms): 14 s on 4 vCPUs (AMD EPYC).", "r²SCAN+rVV10 single point, 5 runs (10 atoms): from 9 s (45 k-points, spin-polarised) to 18 s (300 k-points) on 4 vCPUs (AMD EPYC), summing to 62 s.", "r²SCAN+rVV10 single point, 4 runs (spin-polarised, light settings): from 10 s (10 atoms, 128 k-points) to 27 s (20 atoms, 64 k-points) on 16 vCPUs, summing to 61 s.", "r²SCAN+rVV10 relaxation, 2 runs (10 atoms, 128 k-points, spin-polarised, 5 steps): 11 to 15 s each on 16 vCPUs (AMD EPYC).", "r²SCAN+rVV10 single point with band energies (10 atoms, 144 k-points, bands at 93 k-points): 9 s on 16 vCPUs (AMD EPYC).", "r²SCAN+rVV10 single point with density of states (10 atoms, 64 k-points, 512-point k-mesh for the density of states): 10 s on 16 vCPUs (AMD EPYC).", "r²SCAN+rVV10+SOC single point with density of states (10 atoms, 64 k-points, 512-point k-mesh for the density of states): 14 s on 16 vCPUs (AMD EPYC).", "Together these used 37 vCPU-minutes."]}}